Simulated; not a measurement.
{"formula": "Y2Si2O7", "space_group": "P2_1/m", "property": "Seebeck coefficient against doping and temperature", "of": {"carriers": "electrons"}, "method": {"name": "Boltzmann equation at a constant relaxation time, on HSE06's bands with spin–orbit coupling, as our own script fitted them to its levels and r²SCAN's", "program": "The DFT code and BoltzTraP2 26.3.1", "known_error": "In our only tests with gaps over 1 eV in r²SCAN, on three oxides and TiCoSb, whose gaps reach 2.2 eV, it fell short of all 14 measured coefficients, typically by a third. Our checks add no k-points between the lines that a note describes, so a value can occasionally be off by several times what they show, above all where many bands cross near an edge, as in a supercell."}, "notes": ["Each mass is that of one parabolic band with as many electrons and the same conductivity or Seebeck coefficient.", "The values without an axis are for grains of all orientations side by side. In so low a symmetry the axes are the conductivity's principal ones, which are found anew at each doping and temperature.", "While one sign of carrier conducts, the coefficient depends on how the relaxation time changes with energy, and not on its length. The second set of values has scattering in proportion to the density of states, which in doped crystals missed measurements by more, nearly always falling short, and sometimes had the wrong sign.", "The highest power factor is sought among the dopings of 10¹⁷ to 10²¹ per cm³ that give the coefficient the carriers' own sign, and leave the Fermi level within 0.5 eV of the gap.", "Doping only moves the Fermi level in the static crystal's bands, which is crude at 10²¹ per cm³. Phonon drag and polarons are left out, and whether the crystal can be so doped or so heated isn't calculated.", "The remaining notes are on the crystal's structure and ground state.", "A real form can lie above another if it is made at high pressure or temperature. DFT can also misrank two forms, as r²SCAN puts rutile above anatase, and hcp Co above bcc.", "The gap in r²SCAN is typically 20 to 30% too narrow, by our tests."], "caution": "Some of these results are doubtful; see the notes after them.", "structure": {"cell": {"a": 5.039, "b": 8.074, "c": 7.342, "beta": 108.82}, "sites": [["Y", "4f", 0.2296, 0.0079, 0.2521], ["Si", "2e", 0.1532, 0.25, 0.5732], ["Si", "2e", 0.7131, 0.25, 0.1326], ["O", "2e", 0.4279, 0.25, 0.1856], ["O", "2e", 0.9288, 0.25, 0.6872], ["O", "2e", 0.9897, 0.25, 0.3354], ["O", "4f", 0.2173, 0.5847, 0.9663], ["O", "4f", 0.3305, 0.0805, 0.5934]], "relaxed_in": "r²SCAN", "starting_structure": "a calculated one from the Materials Project"}, "values": {"net_doping_per_cm3": [1e+18, 1e+19, 1e+20, 1e+21], "seebeck_coefficient_microvolt_per_K": {"300 K": [-398, -208, -66, null], "600 K": [-489, -294, -122, null], "900 K": [-544, -347, -165, -52]}, "seebeck_coefficient_with_scattering_by_density_of_states_microvolt_per_K": {"300 K": [-353, -167, -39, null], "600 K": [-439, -245, -81, null], "900 K": [-490, -294, -114, 35]}, "seebeck_coefficient_by_axis_microvolt_per_K": {"best conducting": {"300 K": [-399, -208, -67, null], "600 K": [-491, -295, -124, null], "900 K": [-548, -352, -170, -65]}, "second": {"300 K": [-399, -208, -67, null], "600 K": [-490, -295, -124, null], "900 K": [-547, -350, -169, -62]}, "third": {"300 K": [-398, -207, -65, null], "600 K": [-487, -291, -118, null], "900 K": [-536, -340, -154, -8]}}, "conductivity_over_relaxation_time_1e18_per_ohm_m_s": {"300 K": [0.058, 0.57, 5.3, null], "600 K": [0.055, 0.55, 5.2, null], "900 K": [0.052, 0.52, 4.9, 27]}, "conductivity_over_relaxation_time_by_axis_1e18_per_ohm_m_s": {"best conducting": {"300 K": [0.06, 0.6, 5.6, null], "600 K": [0.058, 0.57, 5.5, null], "900 K": [0.055, 0.55, 5.3, 33]}, "second": {"300 K": [0.059, 0.58, 5.4, null], "600 K": [0.056, 0.56, 5.3, null], "900 K": [0.053, 0.53, 5.1, 31]}, "third": {"300 K": [0.054, 0.53, 4.9, null], "600 K": [0.051, 0.51, 4.7, null], "900 K": [0.047, 0.47, 4.3, 16]}}, "fermi_level_above_the_conduction_band_bottom_eV": {"300 K": [-0.05, 0.02, 0.15, null], "600 K": [-0.16, -0.04, 0.14, null], "900 K": [-0.3, -0.11, 0.11, 0.49]}, "conductivity_mass_in_electron_masses": {"300 K": [0.49, 0.49, 0.53, null], "600 K": [0.51, 0.52, 0.54, null], "900 K": [0.54, 0.55, 0.58, 1.0]}, "seebeck_mass_in_electron_masses": {"300 K": [0.48, 0.48, 0.49, null], "600 K": [0.48, 0.48, 0.5, null], "900 K": [0.49, 0.49, 0.5, 0.59]}, "highest_power_factor_over_relaxation_time_1e10_W_per_m_K2_s": {"300 K": 2.8, "600 K": 7.7, "900 K": 13}, "doping_at_that_power_factor_per_cm3": {"300 K": 3e+19, "600 K": 9e+19, "900 K": 1e+20}, "seebeck_coefficient_at_that_power_factor_microvolt_per_K": {"300 K": -138, "600 K": -132, "900 K": -144}, "gap_of_these_bands_eV": 7.07}, "ground_state": {"method": "r²SCAN", "program": "dft", "energy_above_hull_meV_per_atom": 6, "magnetic_order": "none"}, "notes_on_the_results": {"notes": ["The bands are r²SCAN's, corrected by a fit to HSE06's own levels at 37 k-points. Near the edges the fit misses a point that is left out of it by about 2 meV, on average.", "The bands have a gap of 7.07 eV, against a gap of 6.00 eV in r²SCAN with spin–orbit coupling.", "Within 0.3 eV of their bottom, the conduction bands have minima at Γ (one valley).", "The sums count the calculated bands' states within 1.2 eV of the band edges, with BoltzTraP2's limit on the Fermi function's argument (fd._FD_XMAX) set to 60. For the second set, our script finds the mean squared velocity at each energy in bins of 0.005 meV, on up to eight randomly shifted k-meshes.", "BoltzTraP2 interpolated the bands from 618 k-points that symmetry leaves distinct, and misses further points near the edges by about 1 meV. The crystal's lattice planes lie up to 8.1 Å apart, so each k-point near a band edge was put on a line of 12 across the zone, at right angles to those planes. As a check, the sums were repeated with lines of half as many, and with a Fourier series that is smoother from one line to the next, each time with other random shifts. That changes the given tables of Seebeck coefficients and conductivities by 5% or less, with a coefficient's size taken as at least 86 μV/K and at most 500.", "A null Seebeck coefficient at one doping is where the Fermi level would lie over 0.5 eV beyond the gap, which wasn't calculated.", "The remaining notes are on the crystal's structure and ground state.", "The crystal lies 6 meV per atom above another structure of this formula, a measured one (COD 2013549) in space group C2/m."]}, "run_times": {"this_property": ["r²SCAN+SOC single point with band energies, 11 runs (22 atoms, 36 k-points): from 12 s (bands at 7 k-points) to 1.7 min (bands at 93 k-points) on 16 vCPUs, summing to 9.3 min.", "Gaussian-process model of a hybrid's correction to the bands, 3 runs: 1 to 2 s each on 4 vCPUs (Intel Xeon), summing to 5 s.", "HSE06+SOC single point with band energies, 2 runs (22 atoms, 12 k-points, light settings): 2.2 min (bands at 12 k-points) and 7.2 min (bands at 18 k-points) on 16 vCPUs.", "BoltzTraP2, band interpolation and Boltzmann transport, 3 runs (22 atoms, 19 bands): from 39 s to 40 s (both of those: 618 irreducible k-points) on 4 vCPUs (AMD EPYC), summing to 2.0 min.", "BoltzTraP2, band interpolation and search for valleys (22 atoms, 19 bands, 162 irreducible k-points): 4 s on 4 vCPUs (AMD EPYC).", "Together these used 5.1 vCPU-hours."]}}